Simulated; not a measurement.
{"formula": "Sr2LaFe2O7", "space_group": "I4/mmm", "property": "magnetocrystalline anisotropy and orbital moments", "method": {"name": "r²SCAN with spin–orbit coupling, by second variation with a local stand-in for r²SCAN's exchange–correlation kernel in the spins' response", "program": "dft", "known_error": "On 20 ferromagnetic metals in our tests, given their measured structures and orders, it had the measured easy direction for 15 and the anisotropy constant within a factor of two for 10, but another order can reverse its sign."}, "notes": ["These values belong to the calculated collinear order, which may well not be the real one, and another order would have others.", "The finest k-mesh has 2,304 points, with 92 empty bands and a smearing of 0.1 eV.", "An element's sites are numbered as they come in the structure.", "The remaining notes are on the crystal's structure and ground state.", "r²SCAN+U can choose the wrong magnetic order, or give one to a crystal that really has none."], "caution": "The crystal's structure or ground state is in some doubt; see the notes after the results.", "values": {"anisotropy_constant_MJ_per_m3": null}, "structure": {"cell": {"a": 3.88, "c": 20.297}, "sites": [["Sr", "4e", 0, 0, 0.1838], ["La", "2a", 0, 0, 0], ["Fe", "4e", 0, 0, 0.401], ["O", "2b", 0, 0, 0.5], ["O", "4e", 0, 0, 0.3053], ["O", "8g", 0, 0.5, 0.0915]], "relaxed_in": "r²SCAN+U (U = 2.5 eV on Fe)", "starting_structure": "a calculated one, made by putting other elements into a structure from the Materials Project or the Crystallography Open Database and relaxing it with the learned potential PET-OMat"}, "ground_state": {"method": "r²SCAN+U", "program": "dft", "energy_above_hull_meV_per_atom": 7, "magnetic_order": "ferromagnetic", "kind_of_order_is_decided_in_this_method": false}, "notes_on_the_results": {"notes": ["None of the figures below is given as a value, since it is an oxide or a halide that comes out as a metal, which is often false and then spoils the anisotropy.", "Spin–orbit coupling is added to the collinear state by second variation. In r²SCAN the spin moments within atomic spheres are Fe 3.51, O1 0.06, O2 0.17, O3 0.16 μB. This calculation leaves out the U, so its moments and gap differ from the ground state's. The net spin moment gives μ₀M = 0.67 T.", "The easy axis comes out as c. Spins at right angles to it, along a, cost 0.042 meV per magnetic atom more, so K = 0.089 MJ/m³, to within about 0.019 from the k-points and their smearing.", "Orbital moments within atomic spheres, in second variation, with the spins along c and then along a, and positive where parallel to the atom's spin: Fe 0.018 and 0.013; O3 0.002 and 0.001 μB.", "The remaining notes are on the crystal's structure and ground state.", "The magnetic order is undecided, since the lowest states are too close to rank with confidence.", "The Fe ions lie on a symmetry axis and, by a rough count from the net moment, may have their d level partly filled, and no run started from a Jahn–Teller distortion that alternates from ion to ion. So r²SCAN+U could have missed a gap that needs such a distortion, or an order of the orbitals or charges.", "The crystal comes out as a metal with its U, which suits insulators: a U favours moments, and an order of charges or orbitals that would open a gap can be missed."]}, "run_times": {"this_property": ["r²SCAN single point with force-theorem magnetic anisotropy, 2 runs (12 atoms, 288 k-points, spin-polarised): 29 s and 67 s (2,304-point k-mesh for the non-self-consistent bands) on 16 vCPUs (AMD EPYC).", "pymatgen, Ewald sums of magnetic dipoles: 1 s on 4 vCPUs (AMD EPYC).", "Together these used 26 vCPU-minutes."]}}